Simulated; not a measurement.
{"formula": "C10H10N2O6", "space_group": "P2_1/c", "property": "orbital make-up of the electronic states", "method": {"name": "r²SCAN+rVV10, with Löwdin's projections of the states", "program": "our DFT code", "known_error": "In our tests on 61 crystals, our DFT code and VASP agreed within 0.05 eV on a centre and 1 point on a share nine times in ten, but another choice of orbitals often changes a share by 10 to 60% of itself, and typically moves a centre by 0.1 eV, or by 0.3 for an early metal's d and 0.7 for a metal's p."}, "notes": ["Our DFT code projects the states on free atoms' orbitals, made orthogonal by Löwdin's method, and our own script averages over energy, so counts and shares are approximate.", "A shell's centre is the mean energy of the middle 80% of its filled states, over all its element's atoms, and its marks are the means around their 10% and 90% points. Its count includes its share of the bonds, so a formally empty shell has one too.", "Energies are from the valence-band top, and states are counted down to −12 eV. A shell may have gaps between its marks, so its centre is a mean and needn't be a level. Weight in a distant band can pull a mark far out, and the centre too.", "The shares of the highest filled and the lowest empty state are means over any states that are degenerate with them. Those within 0.3 eV can differ, since a flatter band nearby can outweigh that state.", "The rest of the states lies in shells that aren't named, such as most elements' outer s, or in no orbital, as between the atoms."], "caution": "Some of these results are doubtful; see the notes after them.", "values": {"filled_shells": {"C 2p": {"electrons_per_atom": 2.4, "centre_eV": -5.76, "lower_mark_eV": -9.6, "upper_mark_eV": -1.4}, "H 1s": {"electrons_per_atom": 0.6, "centre_eV": -6.38, "lower_mark_eV": -10.0, "upper_mark_eV": -2.4}, "O 2p": {"electrons_per_atom": 4.6, "centre_eV": -3.98, "lower_mark_eV": -8.2, "upper_mark_eV": -0.9}, "N 2p": {"electrons_per_atom": 3.6, "centre_eV": -5.65, "lower_mark_eV": -10.2, "upper_mark_eV": -1.1}}, "shares_within_0.3_eV_of_the_valence_band_top_percent": {"C 2p": 69, "O 2p": 29, "the rest": 1}, "shares_within_0.3_eV_of_the_conduction_band_bottom_percent": {"C 2p": 54, "O 2p": 43, "the rest": 3}, "shares_of_the_highest_filled_state_percent": {"C 2p": 71, "O 2p": 27, "N 2p": 1, "the rest": 1}, "shares_of_the_lowest_empty_state_percent": {"C 2p": 53, "O 2p": 43, "H 1s": 1, "the rest": 3}}, "structure": {"cell": {"a": 11.871, "b": 6.274, "c": 6.59, "beta": 93.85}, "sites": [["C", "4e", 0.0208, 0.215, 0.0727], ["C", "4e", 0.0857, 0.6351, 0.4325], ["C", "4e", 0.1119, 0.0878, 0.009], ["C", "4e", 0.3815, 0.0184, 0.431], ["C", "4e", 0.44, 0.6928, 0.9515], ["H", "4e", 0.039, 0.1235, 0.6223], ["H", "4e", 0.245, 0.6699, 0.3899], ["H", "4e", 0.3099, 0.0152, 0.5269], ["H", "4e", 0.3451, 0.0333, 0.2745], ["H", "4e", 0.4171, 0.1508, 0.9649], ["O", "4e", 0.1702, 0.7458, 0.3688], ["O", "4e", 0.2105, 0.1487, 0.0109], ["O", "4e", 0.3844, 0.642, 0.407], ["N", "4e", 0.4521, 0.2006, 0.4843]], "relaxed_in": "r²SCAN+rVV10", "starting_structure": "a measured one from the Crystallography Open Database"}, "ground_state": {"method": "r²SCAN+rVV10", "program": "our DFT code", "energy_above_hull_meV_per_atom": 226, "magnetic_order": "none"}, "notes_on_the_results": {"notes": ["What a shell has below the lowest energy that is counted, as in the 2s bands of N, O and F, is left out, so its count can be short. That limit may run through a band here, so the marks and centres of H 1s and N 2p may depend on it.", "The remaining notes are on the crystal's structure and ground state.", "Another structure of this formula, a measured one (COD 2223524) in space group P2_1/c too, made of separate C₅H₅O₃N molecules, lies 43 meV per atom below the crystal.", "In our tests on crystals of molecules, so narrow a gap in r²SCAN+rVV10 was typically 25 to 40% narrower than HSE06's, which may itself be too narrow."]}, "run_times": {"this_property": ["Our DFT code, r²SCAN+rVV10 single point with density of states (56 atoms, 48 k-points, 405-point k-mesh for the density of states): 1.8 min on 16 vCPUs (Intel Xeon)."]}}